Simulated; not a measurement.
{"formula": "Rb3BaPu2O9", "space_group": "Cm", "property": "relaxed structure and formation energy", "method": {"name": "r²SCAN+U (U = 1 eV on Pu)", "program": "dft", "known_error": "On 18 oxides and halides of Np and Pu in our tests, each left out of the fit of its elements' energies, it missed measured formation enthalpies by 0.04 eV per atom on average, but, partly against estimated enthalpies, it put some halides 0.05 to 0.27 too low."}, "notes": ["A learned potential took the relaxation's first steps, and DFT finished it. No distortion of lower symmetry was looked for, except any that an order of spins or orbitals brings, so the crystal may be unstable against one.", "The values with spin–orbit coupling rest on a further run, with no atom moved and the spins started along c. All the others leave it out.", "The hull is built from a list of measured and predicted phases of these elements, in the same method. Most of those were relaxed by a learned potential and then loosely by DFT, which in a few left the potential's cell as it was.", "The energies of the metals with a U, and of O₂, F₂ and Cl₂, each have a shift that is fitted to measured formation enthalpies.", "The density takes Pu's mass number as 244.", "A label such as Rb1 counts that element's sites, in the structure's order.", "The formation energy is relative to bcc Rb, bcc Ba, Pu's fitted energy and O₂'s fitted energy.", "Our list of phases has no other structure of this formula, so none was compared.", "The moments on plutonium are the spins alone, without the orbital moment, which opposes the spin and is usually as large or larger. The real moments on plutonium, and their order, may be quite different, or they may vanish.", "Plutonium has no stable isotope, so this crystal is radioactive.", "The formation energy isn't corrected for spin–orbit coupling.", "In our tests on NpO₂ and PuO₂, the gap in r²SCAN+U was 0.9 to 1.4 eV too narrow (against the measured gaps in McCleskey et al., J. Appl. Phys. 113, 013515, 2013).", "With spin–orbit coupling a gap in r²SCAN+U is usually too narrow, so it needn't be nearer the real one than the gap without.", "r²SCAN+U can choose the wrong magnetic order, or give one to a crystal that really has none.", "With a U, an order of the f orbitals can distort a crystal far more than it really does."], "caution": "Some of these results are doubtful; see the notes after them.", "structure": {"cell": {"a": 10.928, "b": 6.236, "c": 7.819, "beta": 90}, "sites": [["Rb", "2a", 0, 0, 0], ["Rb", "2a", 0.3315, 0, 0.3371], ["Rb", "2a", 0.6647, 0, 0.6695], ["Ba", "2a", 0.9993, 0, 0.5031], ["Pu", "2a", 0.3294, 0, 0.8495], ["Pu", "2a", 0.6665, 0, 0.1515], ["O", "2a", 0.1781, 0, 0.7079], ["O", "2a", 0.5218, 0, 0.0007], ["O", "2a", 0.8057, 0, 0.2994], ["O", "4b", 0.0899, 0.2792, 0.2942], ["O", "4b", 0.2532, 0.2484, 0.007], ["O", "4b", 0.4032, 0.2183, 0.7032]], "relaxed_in": "r²SCAN+U (U = 1 eV on Pu)", "before_relaxation": {"source": "a calculated one from the Alexandria database", "space_group": "P-3m1", "cell": {"a": 6.318, "c": 7.931}, "sites": [["Rb", "1a", 0, 0, 0], ["Rb", "2d", "1/3", "2/3", 0.3277], ["Ba", "1b", 0, 0, 0.5], ["Pu", "2d", "1/3", "2/3", 0.8519], ["O", "3e", 0.5, 0, 0], ["O", "6i", 0.187, 0.813, 0.7067]]}}, "values": {"formation_energy_eV_per_atom": -2.457, "energy_above_hull_meV_per_atom": 71, "band_gap_eV": 1.15, "gap_is_direct": false, "least_direct_gap_eV": 1.2, "density_g_per_cm3": 6.39, "volume_Å3_per_atom": 17.76, "magnetic_order": "ferrimagnetic", "kind_of_order_is_decided_in_this_method": true, "net_moment_μB_per_formula_unit": 1.0, "band_gap_with_spin_orbit_eV": 0.91, "dimensions_of_bonding": 3, "is_polar": true, "nearest_neighbours_Å": {"Pu–O": 1.91, "Ba–O": 2.53, "Rb–O": 3.0}, "neighbours": {"Rb1": "12 O at 3.00 to 3.17 Å [RbO₁₂ cuboctahedron]", "Rb2 and Rb3": "12 O at 3.02 to 3.35 Å [distorted RbO₁₂ cuboctahedron]", "Ba": "6 O (1 at 2.53, 4 at 2.58 and 1 at 2.65 Å) [BaO₆ octahedron, angles 85 to 96°]", "Pu1": "6 O (5 at 1.95 to 2.15 and 1 at 2.41 Å) [PuO₆ octahedron, uneven bonds, angles 86 to 93°]", "Pu2": "6 O at 1.91 to 2.15 Å [PuO₆ octahedron, uneven bonds]", "O1, O3, O4 and O6": "1 Pu at 1.91 to 1.99 Å, 1 Ba at 2.53 to 2.65 Å and 4 Rb at 3.00 to 3.35 Å", "O2": "2 Pu at 1.97 and 2.41 Å (173° apart) and 4 Rb (1 at 3.02, 2 at 3.13 and 1 at 3.35 Å)", "O5": "2 Pu at 2.15 Å (176° apart) and 4 Rb at 3.12 to 3.22 Å"}, "shortest_distances_of_other_pairs_Å": {"Rb–Pu": 3.77, "Rb–Ba": 3.83}, "lowest_mixture_of_other_formulas": [{"formula": "Rb2PuO4", "space_group": "I4/mmm", "share_of_atoms": 0.583, "formation_energy_eV_per_atom": -2.441, "structure_is_from": "the Materials Project"}, {"formula": "BaPuO4", "space_group": "Pbcm", "share_of_atoms": 0.2, "formation_energy_eV_per_atom": -2.996, "structure_is_by_analogy": true}, {"formula": "RbBa2PuO6", "space_group": "P2_1/c", "share_of_atoms": 0.167, "formation_energy_eV_per_atom": -2.723, "structure_is_from": "Alexandria"}, {"formula": "RbO2", "space_group": "I4/mmm", "share_of_atoms": 0.05, "formation_energy_eV_per_atom": -1.022, "structure_is_from": "the Materials Project"}], "energy_above_that_mixture_meV_per_atom": 71}, "notes_on_the_results": {"notes": ["The crystal's relaxation began in space group P-3m1 with 15 atoms in the primitive cell, and didn't keep that symmetry.", "Through its 6 O, Ba shares corners with 6 Pu. Through its 6 O, each Pu shares corners with 3 Ba and 3 Pu (Pu–O–Pu 173 to 176°). That count leaves out Rb.", "Occupations of the f shells' natural orbitals, out of 1 for each spin, with U = 1 eV on Pu: Pu2, majority 0.99, 0.55, 0.50, 0.49, 0.24, 0.23, 0.22 and minority 0.40, 0.31, 0.30, 0.22, 0.21 × 2, 0.00; Pu1, majority 0.99, 0.98, 0.50, 0.48, 0.29, 0.24, 0.20 and minority 0.27, 0.25, 0.21, 0.16, 0.14, 0.10, 0.00. These 5f orbitals are found without spin–orbit coupling, which would mix them, so the real states are combinations of them.", "The electrons with a U may settle in several states, and this is the lowest that a search found in this cell. The orbitals with a U have less symmetry than the starting structure, and the atoms were free to follow.", "The band gap is indirect, from the zone-boundary point k = (1, 0, −0.5) to Γ. Both edges of the gap belong to the majority spin. The least direct gap within one spin lies at the zone-boundary point k = (1, 0, −0.5). Here k is in the reciprocal axes of the conventional cell."]}, "run_times": {"relaxation_and_ground_state": ["The learned potential PET-OMat, first guess at the structure, which DFT may not use (15 atoms): 11 s on 4 vCPUs (Intel Xeon).", "r²SCAN+U single point, 20 runs: from 24 s (15 atoms, 24 k-points, light settings) to 2.1 min (30 atoms, 12 k-points, spin-polarised, light settings) on 4 vCPUs (Intel Xeon), summing to 24 min.", "r²SCAN+U single point, 7 runs (spin-polarised): from 25 s (15 atoms, 36 k-points) to 77 s (30 atoms, 72 k-points) on 16 vCPUs, summing to 5.5 min.", "r²SCAN+U search for the lowest filling of the orbitals, 3 runs (15 atoms, spin-polarised, light settings): from 45 s (16 k-points) to 7.3 min (18 k-points) on 4 vCPUs (Intel Xeon), summing to 14 min.", "r²SCAN+U relaxation, 3 runs (15 atoms, spin-polarised): from 2.4 min (72 k-points, 7 steps) to 13 min (100 k-points, 21 steps) on 16 vCPUs (Intel Xeon), summing to 20 min.", "r²SCAN+U single point with band energies, 3 runs (15 atoms, 144 k-points, spin-polarised): from 70 s (bands at 17 k-points) to 82 s (bands at 90 k-points) on 16 vCPUs (Intel Xeon), summing to 3.9 min.", "r²SCAN+U single point with band energies (15 atoms, 24 k-points, bands at 16 k-points, spin-polarised): 1.8 min on 4 vCPUs (Intel Xeon).", "r²SCAN+U+SOC single point with band energies, 2 runs (15 atoms, 24 k-points): 71 s (bands at 16 k-points) and 21 min (with a search for the band edges over many further k-points) on 16 vCPUs.", "Together these used 16 vCPU-hours."]}}